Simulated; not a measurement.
{"step": "NH3* → NH2* + H*", "face": "β-Mo₂N(001)", "about": "Part of a network of reactions for the thermal atomic layer deposition of Mo2N on itself. The slab was cut from the crystal at rev-vdW-DF2's lattice (a = 4.244, c = 7.987 Å), and is 10.3 Å thick, with its lowest 67% of atoms held and Mo and N outermost. In rev-vdW-DF2 it had the lowest surface energy of 12 endings with the film's own formula, of 8 low-index faces that aren't polar, each in its smallest cell. In rev-vdW-DF2's tests of this slab with Cl, CO and an adatom, a finer k-mesh than the energies' moved an energy of adsorption by up to 0.03 eV (1.3%), a wider cell (where the site was the same) by 0.01 eV (0.4%), and more held layers by 0.01 eV (0.6%), where the percentages are of those energies' mean size. In rev-vdW-DF2 3.5% of the bulk crystal's phonon modes are imaginary, down to 125i cm⁻¹, so it may distort, though this slab didn't. By that functional's static energies this ending would take up more N wherever the film is stable, so a lone fragment here binds to a face that would probably be partly covered. Vibrations are taken on a rigid slab, so by the reduced mass the stretch of a bond to one of its N, other than H's, can be a quarter or more too low. The film is taken to be this form of the crystal, though it may grow in another, or be amorphous.", "method": "Plane-wave PAW DFT in our DFT code. rev-vdW-DF2 made the structures and vibrations, from starts that learned potentials proposed, and r²SCAN+rVV10, optB88-vdW and RPBE are single points on those structures. optB88-vdW is close kin to rev-vdW-DF2, so their agreement shows little, and RPBE has no dispersion, so it binds large fragments too weakly. A star marks what is adsorbed. Each fragment is alone in its cell on a clean face, where a film that grows is crowded and rough. Energies are electronic, with no zero-point energy unless they say so. The slab is Mo72N36, with its lowest 72 atoms held, in a cell of 1.08 nm² by 25 Å, with a dipole correction. Its k-mesh is 2×2 shifted for structures and 3×3 shifted for energies, which are extrapolated from a Gaussian smearing of 0.2 eV. Each energy had a search for lower electronic states. rev-vdW-DF2's also tested for a magnet, and the other methods have spin only where it found one. Wavenumbers are with the slab held still, so by the reduced mass the stretch of a bond to one of its atoms is too low, by up to about half where that atom is much the lighter. Reactants and products are each at their lowest found, and apart, from runs that aren't among those timed here. Free molecules and solids were relaxed in rev-vdW-DF2 too, in cells and meshes of their own, and each method has one cutoff for them and the slab. Atoms count as bonded within 1.22 times the sum of their covalent radii plus 0.1 Å, and hollows of different stacking aren't told apart.", "search": "The learned potential PET-MAD began 18 scans and 40 guesses with the bonds half made, and refined the lowest, which it also tried at 24 other places. Another learned potential climbed from 32 copies of the lowest tops. DFT tried 3 of the lowest paths, and a lower one may exist. Moves between sites and conformers are taken to be faster than the step. One calculator jumped between all these structures, which is the likely cause of any warning on its trajectory's energy.", "known_errors": ["Against 15 barriers of small molecules on Ru, Rh, Ir and NiAl, derived from measurements (three are those of functionals that match molecular beams, one of them RPBE), the mean absolute error was 0.41 eV (46% of the mean size) in rev-vdW-DF2, 0.50 (55%) in r²SCAN+rVV10, 0.35 (39%) in optB88-vdW and 0.16 (18%) in RPBE. On average rev-vdW-DF2 put the 7 from the gas 0.56 eV (77%) too low, the 5 splittings on the surface 0.29 eV (31%) too low and the 3 recombinations 0.28 eV (22%) too high. In rev-vdW-DF2, 29 differences between them of over 0.2 eV (0.87 on average) were 58% off, and 86% had the right sign. So rev-vdW-DF2 missed our pass mark (0.2 eV and 25%, with differences under 50% off and 85% right in sign). RPBE met it. Trends between faces are barely tested. No measured case had a halogen, a precursor or a large ligand, or was on Mo or a silicide.", "A random 162 steps were searched again on PET-MAD alone, about three times as hard and from another seed. In rev-vdW-DF2 its top was over 0.1 eV lower (about 14% of a typical barrier) in 24, and that much higher in 11. Only 10 of the lower ones were converged saddles that lead to the products, and those were at most 0.5 eV lower.", "As a test of the program alone, VASP made r²SCAN+rVV10 single points on the same structures for 1099 steps of smaller fragments without spin. Its barriers differed from our DFT code's by a mean 0.004 eV (0.6% of their mean size), and by at most 0.03."], "outcome": "The top is a saddle that was converged on DFT's forces, with a negative curvature along its mode. DFT relaxations from its two sides gave the structures before and after it. Those could stop at 0.05 eV/Å, so either may be a shelf and no true minimum.", "top_above_the_reactants_eV": {"rev-vdW-DF2": 1.12, "r²SCAN+rVV10": 1.17, "optB88-vdW": 1.15, "RPBE": 1.24, "range": "0.12 eV, 10% of their mean size (0.05 eV without RPBE)"}, "top_above_the_free_molecule_eV": {"rev-vdW-DF2": -0.17, "r²SCAN+rVV10": -0.19, "optB88-vdW": -0.14, "RPBE": 0.51, "range": "0.70 eV, 277% of their mean size (0.05 eV without RPBE)", "signs": "differ, but only by RPBE's"}, "reaction_energy_eV": {"rev-vdW-DF2": -0.25, "r²SCAN+rVV10": -0.26, "optB88-vdW": -0.2, "RPBE": -0.05, "range": "0.21 eV, 111% of their mean size (0.06 eV without RPBE)", "signs": "agree"}, "rates": {"about": "By transition-state theory, at kT/h over the highest in free energy of the top and the two sides, with no tunnelling, diffusion or count of equivalent paths. Where two fragments meet, a constant is per site, and is to be multiplied by both coverages. The adsorbate's atoms vibrate harmonically on a rigid slab, with imaginary modes and those under 50 cm⁻¹ raised to that, which understates the entropy of what is loosely bound.", "°C": [200, 300, 400], "forward": {"rev-vdW-DF2_zero_point_change_to_the_top_eV": -0.25, "rev-vdW-DF2_prefactor_over_the_top_at_300_°C_per_s": "1.4e+12", "log10_rate_constant_per_s": {"rev-vdW-DF2": [2.8, 4.5, 5.7], "r²SCAN+rVV10": [2.3, 4.1, 5.3], "optB88-vdW": [2.4, 4.2, 5.4], "RPBE": [1.5, 3.4, 4.8], "range": [1.3, 1.1, 0.9], "range_without_RPBE": [0.5, 0.4, 0.4]}}, "backward": {"rev-vdW-DF2_zero_point_change_to_the_top_eV": -0.05, "rev-vdW-DF2_prefactor_over_the_top_at_300_°C_per_s": "2.1e+13", "log10_rate_constant_per_s": {"rev-vdW-DF2": [-0.8, 1.8, 3.5], "r²SCAN+rVV10": [-1.4, 1.3, 3.1], "optB88-vdW": [-0.6, 1.9, 3.6], "RPBE": [0.0, 2.4, 4.1], "range": [1.4, 1.1, 1.0], "range_without_RPBE": [0.8, 0.6, 0.5]}}, "from_the_gas": {"about": "Of an ideal gas that is trapped at every collision, and then either leaves or takes this step, on 15 sites a nm².", "collisions_per_site_and_s_at_10_Pa": [20000.0, 18000.0, 16000.0], "log10_chance_per_collision": {"rev-vdW-DF2": [-0.2, -0.5, -0.7], "r²SCAN+rVV10": [-0.1, -0.4, -0.6], "optB88-vdW": [-0.3, -0.6, -0.8], "RPBE": [-7.0, -6.2, -5.7], "range": [6.9, 5.8, 5.1], "range_without_RPBE": [0.2, 0.2, 0.2]}}}, "in_rev-vdW-DF2": {"apart": {"NH3*": "N to 1 Mo", "H*": "H to 4 Mo", "NH2*": "N to 2 Mo"}, "along_the_path": {"before": {"eV_against_the_top_on_the_structures_mesh": -1.12, "parting_N1–H2_Å": 1.02, "bonded": "N to 1 Mo"}, "top": {"eV_against_the_top_on_the_structures_mesh": 0.0, "parting_N1–H2_Å": 1.48, "bonded": "N to 1 Mo"}, "after": {"eV_against_the_top_on_the_structures_mesh": -1.0, "parting_N1–H2_Å": 3.17, "bonded": "N to 1 Mo; H to 2 Mo"}}, "at_the_top": {"bonds_to_the_slab_Å": {"N1–Mo(s)": [2.13]}, "own_bonds_Å": {"N1–H3": 1.03, "N1–H4": 1.03}, "bader_charge_e": -0.42, "bader_charges_e": {"N1": -1.09, "H2": -0.03, "H3": 0.35, "H4": 0.35}, "work_function_eV": {"clean": 4.15, "with_it": 3.87}, "d_band_centre_of_the_bonded_atoms_when_clean_eV": -0.35, "largest_move_of_a_slab_atom_Å": 0.11, "wavenumbers_cm-1": "1375i 129 195 409 451 585 617 778 903 1490 3320 3420", "structure_Å": "N1 0.00 0.00 1.66; H2 1.00 -0.84 0.96; H3 0.48 0.70 2.24; H4 -0.44 -0.69 2.29; Mo(s) -0.83 0.57 -0.21"}}, "notes": ["No barrier was sought between the gas and its adsorbed state."], "doubts": ["Some of these results are doubtful; see the notes after them."], "notes_on_the_results": {"doubts": ["NH3* had the program's warning on its electronic state: density in vacuum."]}, "run_times": ["a search for a fragment's poses with the learned potential PET-MAD (112 atoms): 133 s on 16 vCPUs (AMD EPYC).", "a search for a step's saddles with the learned potential PET-MAD (112 atoms): 1,152 s on 16 vCPUs (AMD EPYC).", "rev-vdW-DF2 search for a saddle and its ends in our DFT code, with the learned potential PET-MAD choosing the steps, 2 runs (112 atoms): 1,075 to 1,954 s each on 16 vCPUs (AMD EPYC, Intel Xeon).", "rev-vdW-DF2 relaxation of a slab in our DFT code (108 atoms): 56 s on 16 vCPUs (AMD EPYC).", "rev-vdW-DF2 single point on a slab in our DFT code, with a search for lower electronic states, 3 runs (108 to 112 atoms): 35 to 877 s each on 16 vCPUs (AMD EPYC, Intel Xeon).", "r²SCAN+rVV10 single point on a slab in our DFT code, with a search for lower electronic states, 2 runs (108 to 112 atoms): 261 to 332 s each on 16 vCPUs (AMD EPYC, Intel Xeon).", "optB88-vdW single point on a slab in our DFT code, with a search for lower electronic states, 2 runs (108 to 112 atoms): 247 to 253 s each on 16 vCPUs (Intel Xeon).", "RPBE single point on a slab in our DFT code, with a search for lower electronic states, 2 runs (108 to 112 atoms): 77 to 180 s each on 16 vCPUs (AMD EPYC, Intel Xeon).", "searches for saddles and their ends with a learned potential, and not DFT (112 atoms): 10 s on one shared H100.", "rev-vdW-DF2 force constants of an adsorbate by finite differences in our DFT code (112 atoms): 430 s on 16 vCPUs (AMD EPYC)."]}